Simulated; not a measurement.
{"formula": "KBr", "space_group": "Fm-3m", "property": "the optical frequencies, with the atoms that move in each", "method": {"name": "lattice dynamics at Γ, starting from the crystal as relaxed in LDA", "program": "our DFT code", "run_in": "LDA", "as_run": ["Our DFT code calculated the vibrations at Γ by perturbation theory in LDA, for the relaxed crystal."], "in_general": "The harmonic frequencies at the zone centre of the primitive cell are calculated in the ground state's own method and magnetic order, for a metal or an insulator. They leave out the longitudinal shift, anharmonicity and the rest of the zone, so they can't show that a crystal is stable. Against 15 or more crystals' measurements, r²SCAN's and HSE06's highest frequency was typically 2 or 3% off, more if soft. Our DFT code gives the force constants, or VASP the forces on displaced atoms, from which our own scripts take them. The scripts impose the crystal's symmetry and the acoustic sum rule, and find the modes."}, "notes": ["Our DFT code calculated the vibrations at Γ by perturbation theory in LDA, for the relaxed crystal."], "values": {"lowest_optical_vibration_at_Γ_in_cm⁻¹": 130, "highest_vibration_at_Γ_without_the_longitudinal_shift_in_cm⁻¹": 130}, "structure": {"cell": {"a": 6.373}, "sites": [["K", "4a", 0, 0, 0], ["Br", "4b", 0.5, 0.5, 0.5]], "relaxed_in": "LDA", "starting_structure": "a measured one from the Crystallography Open Database"}, "notes_on_the_results": {"notes": ["Optical vibrations at Γ in cm⁻¹: 130 (×3). Its kinetic energy is 67% K and 33% Br. In a polar crystal these are the transverse frequencies.", "Each element's frequency in cm⁻¹, if one of its atoms moved in every primitive cell, all in step, with the other atoms held, as a root mean square over sites and directions: K 106 and Br 74. The root mean square of all the frequencies at Γ, with the three acoustic ones as zero, is 92 cm⁻¹."]}, "run_times": {"this_calculation": ["Our DFT code, LDA DFPT Γ-point phonons with their ground state (2 atoms, 5×5×5 k-mesh): 2 s on 4 vCPUs (Intel Xeon)."]}}